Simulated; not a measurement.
{"formula": "Ba3Sb2O6", "space_group": "P-1", "property": "Bader charges", "method": {"name": "r²SCAN, with Bader's analysis of the density", "program": "our DFT code", "known_error": "In our tests on over 100 crystals, our DFT code's and VASP's mean charges of an element differed by 0.01 e in the median, and by about 0.3 e at most, in perchlorates, where our DFT code's match a calculation with all the electrons."}, "notes": ["Sites are numbered by element in the order of the structure's list, and are given only where an element's atoms differ by 0.05 e or more.", "A Bader charge is not an oxidation state: in a salt it's usually smaller, and in an alloy it also counts how the atoms share the space.", "Our own script averages the atoms' charges, and gives any maximum of the density on a bond between two like atoms of a non-metal or metalloid to those atoms.", "The values leave out spin–orbit coupling.", "The remaining notes are on the crystal's structure and ground state.", "The gap in r²SCAN is typically 20 to 30% too narrow, by our tests."], "structure": {"cell": {"a": 6.166, "b": 9.799, "c": 12.159, "alpha": 105.02, "beta": 90.39, "gamma": 107.98}, "sites": [["Ba", "1a", 0, 0, 0], ["Ba", "2i", 0.1498, 0.2753, 0.7886], ["Ba", "2i", 0.2201, 0.3971, 0.2041], ["Ba", "2i", 0.3893, 0.7895, 0.4392], ["Ba", "2i", 0.4866, 0.966, 0.7996], ["Sb", "2i", 0.0453, 0.0986, 0.3777], ["Sb", "2i", 0.2387, 0.4956, 0.583], ["Sb", "2i", 0.3167, 0.6644, 0.9936], ["O", "2i", 0.0102, 0.5654, 0.3223], ["O", "2i", 0.0276, 0.1108, 0.22], ["O", "2i", 0.0664, 0.7487, 0.012], ["O", "2i", 0.2056, 0.9514, 0.3455], ["O", "2i", 0.2663, 0.0384, 0.6386], ["O", "2i", 0.3776, 0.7082, 0.6556], ["O", "2i", 0.3907, 0.68, 0.1516], ["O", "2i", 0.4353, 0.4184, 0.6584], ["O", "2i", 0.4365, 0.1616, 0.0205]], "relaxed_in": "r²SCAN", "starting_structure": "a measured one from the Crystallography Open Database"}, "values": {"mean_charges_e": {"Ba": 1.59, "Sb": 1.72, "O": -1.37}, "charges_of_unlike_sites_e": {"Sb1": 1.74, "Sb2": 1.73, "Sb3": 1.68}, "mean_basin_volumes_Å3": {"Ba": 25.1, "Sb": 23.4, "O": 17.0}}, "ground_state": {"method": "r²SCAN", "program": "our DFT code", "energy_above_hull_meV_per_atom": 0, "magnetic_order": "none"}, "run_times": {"this_property": ["Our DFT code, r²SCAN single point with Bader charges (33 atoms, 72 k-points): 36 s on 16 vCPUs (AMD EPYC)."]}}